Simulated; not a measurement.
{"formula": "Sc5HfRu6", "space_group": "Immm", "property": "Mössbauer parameters", "of": {"nucleus": "99Ru"}, "method": {"name": "r²SCAN", "program": "dft", "known_error": "In our tests its isomer shifts missed 11 measured ones by 0.06 mm/s on average, of a range of 1.9."}, "notes": ["The parameters are for atoms at rest. Velocities are for the γ ray of 89.4 keV. The coupling is eQVzz, for the excited level's tabulated quadrupole moment Q of +231 mb (Stone, IAEA, INDC(NDS)-0833, 2021). A site's number counts its element's sites in the structure's order.", "The isomer shift is against Ru metal, from the density at the nucleus by a straight line that is fitted to the measured shifts of 11 sites. Four of those are complex ions, which we calculated in salts of our own choice. We haven't compared this nucleus's calculated couplings with measured ones.", "Spin–orbit coupling is left out, which can move the gradients at and beside Hf. In our tests it moved some heavy elements' by next to nothing, and Bi's in Bi₂Se₃ by over half."], "caution": "Some of these results are doubtful; see the notes after them.", "values": {"sites": {"Ru1": {"isomer_shift_mm_per_s": -0.11, "quadrupole_coupling_mm_per_s": 0.01, "Vzz_1e21_V_per_m2": 0.147, "asymmetry": 0.27, "Vzz_axis": "along a"}, "Ru2": {"isomer_shift_mm_per_s": -0.11, "quadrupole_coupling_mm_per_s": 0.03}}, "mean_isomer_shift_mm_per_s": -0.11}, "structure": {"cell": {"a": 4.524, "b": 6.396, "c": 13.567}, "sites": [["Sc", "2a", 0, 0, 0], ["Sc", "4i", 0, 0, 0.3319], ["Sc", "4j", 0.5, 0, 0.1662], ["Hf", "2d", 0.5, 0, 0.5], ["Ru", "4h", 0, 0.2466, 0.5], ["Ru", "8l", 0, 0.2519, 0.1654]], "relaxed_in": "r²SCAN", "starting_structure": "a calculated one from the Alexandria database"}, "ground_state": {"method": "r²SCAN", "program": "dft", "energy_above_hull_meV_per_atom": 0, "magnetic_order": "none"}, "notes_on_the_results": {"notes": ["At Ru2, a coarser mesh of k-points changes the quadrupole coupling by 0.01 mm/s.", "So its gradient, in 10²¹ V/m², isn't given as a value: Vzz = +0.33 at 13° to its shortest bond (to Hf) and η = 0.26.", "By Löwdin's projections, Ru1's d orbitals hold 7.57 electrons, and dxy + dx²−y² − (dxz + dyz)/2 − dz² is +0.03, with z along the axis of Vzz; Ru2's d orbitals hold 7.60 electrons, and dxy + dx²−y² − (dxz + dyz)/2 − dz² is +0.03, with z along the axis of Vzz. These counts move charge from anions to cations, so they compare only between sites with like neighbours, and to about 0.03 electron. A positive imbalance makes Vzz more positive, but uneven p orbitals, which aren't counted, often outweigh it."]}, "run_times": {"this_property": ["r²SCAN single point with electric field gradients, 2 runs (12 atoms): 10 s (480 k-points) and 17 s (960 k-points) on 16 vCPUs (AMD EPYC).", "r²SCAN single point (12 atoms, 480 k-points): 16 s on 16 vCPUs (AMD EPYC).", "Together these used 11 vCPU-minutes."]}}